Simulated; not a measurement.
{"material": "an amorphous solid of 28.7% BaO, 27.9% Bi₂O₃, 43.3% SiO₂ by moles", "nominal_atomic_percent": {"Ba": 8.78, "Bi": 17.08, "O": 60.89, "Si": 13.24}, "how_its_cells_were_made": "The learned potential PET-MAD-S 1.6 cooled 6 melts of about 98 atoms (starting temperature 4200 to 4400 K) at 92 to 96 K/ps, with its pressure corrected to DFT's, to 45% of their starting temperature, and then to 300 K in a few ps. VASP, in r²SCAN+rVV10 without spin, then relaxed each glass's atoms and volume at 0 K. Springs kept the hot anions from pairing. So fast a quench leaves more disorder than a real glass has, and the composition may really crystallise or unmix.", "cell": "Number 2 of 6. One cell's values scatter about the glass's.", "atoms_in_the_cell": {"Ba": 9, "Bi": 16, "O": 59, "Si": 13}, "structure": {"method": "A learned potential's quench, last relaxed in r²SCAN+rVV10 by our DFT code.", "cubic_cell_side_angstrom": 11.889, "positions_angstrom": {"Ba": [[6.98, 5.98, 6.73], [10.71, 4.62, 5.09], [10.06, 8.71, 4.37], [8.73, 8.08, 11.24], [9.85, 10.97, 1.47], [6.16, 1.73, 8.75], [0.41, 4.69, 0.3], [5.0, 3.1, 0.81], [10.07, 11.58, 9.14]], "Bi": [[8.9, 2.37, 11.68], [3.32, 0.1, 10.38], [7.71, 6.6, 2.73], [1.42, 2.23, 7.35], [1.53, 11.52, 2.42], [2.19, 3.45, 4.14], [3.59, 6.49, 1.18], [7.02, 10.86, 5.62], [6.0, 10.29, 0.82], [9.52, 1.39, 5.6], [0.55, 8.57, 10.89], [3.37, 11.05, 6.88], [5.68, 9.53, 8.83], [10.43, 5.83, 9.04], [4.3, 8.9, 3.97], [3.16, 7.0, 8.14]], "O": [[0.02, 7.2, 6.4], [2.51, 9.24, 2.85], [8.81, 5.4, 10.52], [1.46, 11.43, 4.47], [5.26, 5.1, 2.48], [3.48, 4.97, 7.57], [5.76, 3.6, 7.1], [4.44, 11.62, 1.41], [8.77, 7.17, 8.29], [1.34, 5.28, 5.19], [4.54, 11.18, 4.06], [10.85, 9.79, 11.16], [5.18, 11.03, 10.47], [11.01, 1.98, 7.68], [10.22, 9.09, 7.2], [8.58, 8.44, 2.15], [7.72, 8.9, 6.56], [5.62, 1.49, 3.02], [4.61, 4.87, 5.14], [3.0, 1.25, 2.91], [9.56, 4.25, 7.57], [7.87, 0.9, 4.25], [0.74, 2.55, 5.39], [2.81, 4.65, 0.97], [11.88, 9.45, 2.37], [11.22, 6.87, 10.94], [8.99, 6.39, 4.35], [6.06, 8.22, 10.59], [3.33, 2.78, 6.11], [9.05, 0.34, 11.42], [7.26, 11.42, 2.2], [5.11, 7.56, 7.82], [2.62, 7.6, 6.01], [0.43, 3.54, 2.8], [4.21, 1.86, 10.67], [0.73, 7.53, 3.97], [7.72, 2.12, 1.68], [0.5, 9.7, 6.11], [10.73, 11.55, 5.2], [3.51, 9.75, 8.54], [6.1, 6.86, 4.26], [5.31, 8.79, 2.15], [6.85, 3.44, 10.77], [8.88, 2.13, 9.16], [11.66, 0.83, 2.49], [6.39, 5.72, 9.35], [10.02, 2.57, 3.63], [10.75, 2.72, 0.99], [0.95, 0.15, 6.98], [5.54, 11.34, 7.01], [0.48, 8.63, 8.67], [3.55, 6.71, 3.49], [3.98, 6.5, 10.49], [1.39, 7.31, 1.36], [8.42, 9.63, 9.1], [6.42, 5.91, 11.7], [3.32, 0.71, 8.29], [11.0, 3.75, 9.69], [8.34, 0.02, 6.83]], "Si": [[10.07, 3.0, 8.54], [11.17, 2.39, 2.52], [4.88, 5.81, 3.86], [8.73, 8.72, 7.82], [4.4, 0.41, 2.92], [7.2, 1.06, 2.76], [5.56, 6.69, 10.45], [11.79, 8.65, 7.19], [0.38, 11.29, 5.65], [7.24, 4.97, 10.56], [4.32, 4.01, 6.56], [1.17, 8.35, 2.6], [1.35, 6.88, 5.35]]}}, "density": {"method": "The volume that VASP's r²SCAN+rVV10 gave after the learned potential's quench.", "known_error": "It was 4% from the measured density (root mean square) in 45 oxide glasses and dense films.", "g_per_cm3": 5.82}, "thermal_conductivity": {"method": "Calculated by the harmonic theory of Allen and Feldman, in r²SCAN+rVV10 without spin, by our plane-wave PAW DFT code. That relaxed the cell's atoms again at its volume, to 0.003 eV/Å, and found its force constants by perturbation theory, at 500 eV and Γ. They were interpolated to 4×4×4 wavevectors, with the long-ranged forces of the Born charges. A mode's diffusivity sums its couplings to the others by the heat flux, and we gave that sum's delta function a Gaussian's standard deviation of 0.97 meV, which is four spacings of the lower half of the modes. The modes have Bose–Einstein statistics, and the structure is frozen at every temperature. Anharmonicity, the long free paths of sound waves, any electrons' heat and a film's interfaces are left out.", "known_error": "It usually reads low, and it failed its check on films. For about 55 bulk oxide glasses at room temperature, it gave a median 0.8 of the measured value, and 0.65 to 1.1 for eight in ten. About a quarter of those were measured as diffusivities, which we multiplied by our own heat capacities. For 19 oxide and nitride films the median was 0.8 too, but that range was 0.5 to 1.6, and it predicted the changes between one laboratory's films no better than assuming none. In–Zn and In–Ga–Zn oxides read 0.45 to 0.75, and no oxide of Hf or Zr could be checked. Other temperatures are nearly unchecked, and the cold values can be much lower still, as Si₃N₄'s was at 100 K.", "at_300_k_w_per_m_k": 0.408, "along_x_y_and_z_at_300_k_w_per_m_k": [0.407, 0.425, 0.391], "by_temperature_w_per_m_k": {"100 K": 0.257, "150 K": 0.319, "200 K": 0.36, "250 K": 0.388, "300 K": 0.408, "400 K": 0.434, "500 K": 0.45, "600 K": 0.459}}, "dielectric_response": {"method": "Perturbation theory in r²SCAN+rVV10 by our DFT code, on a shifted 2×2×2 mesh, with the ions' part from the harmonic modes at Γ. One soft mode can dominate that part in a cell.", "known_error": "These weren't themselves checked against measurements. In 356 oxide cells both constants were a median 2% above those of a method in VASP, whose static constant erred by about 25% against measured oxides. That one was 1.6 to 1.8 times too high for five of nine films with much La or Zr, and only 0.4 to 0.6 of the four highest measured constants, those of Nb₂O₅, SrTa₂O₆, LaLuO₃ and a bismuth borate.", "electronic_dielectric_constant": 3.54, "static_dielectric_constant": 13.5, "mean_born_charges_e": {"Ba": 2.75, "Bi": 3.51, "O": -2.09, "Si": 3.26}}, "run_times": ["r²SCAN+rVV10 relaxation, perturbation theory with a field and Allen–Feldman sums in our DFT code (97 atoms): 663 s on 16 vCPUs (AMD EPYC)."]}